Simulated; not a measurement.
{"fragment": "cyclo[CH2CH2CH2CH2CH]", "formula": "C5H9", "face": "Al₃Ti(110)", "about": "Part of a network of reactions for the thermal atomic layer deposition of Al3Ti on itself. The slab was cut from the crystal at rev-vdW-DF2's lattice (a = 3.833, c = 8.610 Å), and is 8.1 Å thick, with its lowest 57% of atoms held and Al outermost. In rev-vdW-DF2 it had the lowest surface energy of 23 endings of 9 low-index faces that aren't polar, each in its smallest cell, at chemical potentials midway between those of the film's equilibria with its two neighbouring solids. In rev-vdW-DF2's tests of this slab with Cl, CO and an adatom, a finer k-mesh than the energies' moved an energy of adsorption by up to 0.03 eV (1.9%), a wider cell (where the site was the same) by 0.007 eV (0.5%), and more held layers by 0.07 eV (4.5%), where the percentages are of those energies' mean size.", "method": "Plane-wave PAW DFT. rev-vdW-DF2 made the structures and vibrations, from starts that learned potentials proposed, and r²SCAN+rVV10, optB88-vdW and RPBE are single points on those structures. optB88-vdW is close kin to rev-vdW-DF2, so their agreement shows little, and RPBE has no dispersion, so it binds large fragments too weakly. A star marks what is adsorbed. Each fragment is alone in its cell on a clean face, where a film that grows is crowded and rough. Energies are electronic, with no zero-point energy unless they say so. The slab is Al66Ti18, with its lowest 48 atoms held, in a cell of 1.40 nm² by 25 Å, with a dipole correction. Its k-mesh is 2×2 shifted for structures and 3×3 shifted for energies, which are extrapolated from a Gaussian smearing of 0.2 eV. Each energy had a search for lower electronic states. rev-vdW-DF2's also tested for a magnet, and the other methods have spin only where it found one. Free molecules and solids were relaxed in rev-vdW-DF2 too, in cells and meshes of their own, and each method has one cutoff for them and the slab. Atoms count as bonded within 1.22 times the sum of their covalent radii plus 0.1 Å, and hollows of different stacking aren't told apart. Wavenumbers are with the slab held still, so by the reduced mass the stretch of a bond to one of its atoms is too low, by up to about half where that atom is much the lighter.", "search": "The learned potential PET-MAD relaxed 112 starts, which were made by docking it at random sites. It then tried 96 changes to the lowest. Another learned potential relaxed 144 more starts. DFT relaxed 4 of the proposed structures.", "known_errors": ["Against 9 binding energies of H, O and small molecules on Ru, Rh and Ir, derived from measurements, the mean absolute error was 0.33 eV (29% of the mean size) in rev-vdW-DF2, 0.49 (43%) in r²SCAN+rVV10, 0.33 (29%) in optB88-vdW and 0.29 (25%) in RPBE. In rev-vdW-DF2, all of them were too strong. RPBE's error is mostly that of NH₃ and two alkanes, which it binds too weakly or not at all. In rev-vdW-DF2, 7 differences between them of over 0.2 eV (0.61 on average) were 25% off, and 100% had the right sign. So rev-vdW-DF2 missed our pass mark (0.2 eV and 25%, with differences under 50% off and 85% right in sign). Trends between faces are barely tested. No measured case had a halogen, a precursor or a large ligand, or was on Mo or a compound.", "A random 75 early fragments were searched again, about three times as hard and from another seed. In rev-vdW-DF2 that found a state over 0.1 eV lower (3% of a mean formation energy) in 6 of them, by at most 0.8 eV. The larger ones among them had had about 50 to 65 starts on PET-MAD, where later ones have 112."], "formation_energy_eV": {"reaction": "5 CH4(g) → cyclo[CH2CH2CH2CH2CH]* + 5.5 H2(g)", "rev-vdW-DF2": 3.76, "r²SCAN+rVV10": 4.33, "optB88-vdW": 3.68, "RPBE": 5.12, "range": "1.44 eV, 34% of their mean size (0.65 eV without RPBE)", "signs": "agree"}, "in_rev-vdW-DF2": {"bonded": "C to 1 Al", "bonds_to_the_slab_Å": {"C1–Al(s)": [2.05]}, "own_bonds_Å": {"C1–C3": 1.54, "C3–C6": 1.54, "C6–C9": 1.55, "C1–C12": 1.54, "C9–C12": 1.54}, "bader_charge_e": -0.72, "bader_charges_e": {"C1": -0.59, "C3": 0.03, "C6": 0.02, "C9": 0.03, "C12": 0.03}, "work_function_eV": {"clean": 4.3, "with_it": 4.27}, "largest_move_of_a_slab_atom_Å": 0.29, "structure_Å": "C1 0.00 0.00 2.32; H2 0.93 -0.58 2.46; C3 -1.18 -0.67 3.04; H4 -0.84 -1.05 4.03; H5 -1.61 -1.53 2.50; C6 -2.21 0.46 3.25; H7 -2.74 0.36 4.21; H8 -2.99 0.44 2.47; C9 -1.40 1.79 3.16; H10 -1.57 2.44 4.03; H11 -1.71 2.36 2.27; C12 0.07 1.37 3.02; H13 0.52 1.25 4.03; H14 0.68 2.12 2.48; Al(s) -0.20 0.14 0.29"}, "run_times": ["a search for a fragment's poses with the learned potential PET-MAD (98 atoms): 407 s on 16 vCPUs (AMD EPYC).", "relaxations with a learned potential, and not DFT (98 atoms): 18 s on one shared H100.", "rev-vdW-DF2 relaxation of a slab, 5 runs (84 to 98 atoms): 22 to 600 s each on 16 vCPUs (AMD EPYC, Intel Xeon).", "rev-vdW-DF2 single point on a slab, with a search for lower electronic states, 3 runs (84 to 98 atoms): 16 to 390 s each on 16 vCPUs (AMD EPYC, Intel Xeon).", "r²SCAN+rVV10 single point on a slab, with a search for lower electronic states, 2 runs (84 to 98 atoms): 87 to 95 s each on 16 vCPUs (AMD EPYC).", "optB88-vdW single point on a slab, with a search for lower electronic states, 2 runs (84 to 98 atoms): 23 to 139 s each on 16 vCPUs (AMD EPYC, Intel Xeon).", "RPBE single point on a slab, with a search for lower electronic states, 2 runs (84 to 98 atoms): 21 to 34 s each on 16 vCPUs (AMD EPYC).", "rev-vdW-DF2 force constants of an adsorbate by finite differences in the DFT code, 3 runs (98 atoms): 448 to 917 s each on 16 vCPUs (AMD EPYC, Intel Xeon)."]}